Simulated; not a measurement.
{"formula": "YCuAu4Zn2", "space_group": "R-3m", "property": "plasma frequency and Fermi velocity", "method": {"name": "r²SCAN", "program": "The DFT code and BoltzTraP2 26.3.1", "known_error": "In our tests on 28 metals, its plasma frequencies missed the measured ones by 13% in the median and were mostly too high, most of all in the magnets Fe and FeSn, at 1.7 and 2.6 times the measured."}, "notes": ["BoltzTraP2 interpolated the bands from 438 irreducible k-points. The sums over the Fermi surface are at 300 K, without spin–orbit coupling. The plasma frequency is Drude's, unscreened. All electrons are taken to have one mean free path λ, which isn't calculated. Correlations that make electrons heavier are left out."], "values": {"plasma_frequency_eV": 6.0, "rms_fermi_velocity_1e5_m_per_s": 8.12, "resistivity_times_mean_free_path_1e-16_ohm_m2": 11.8, "lowest_plasma_frequency_eV": 4.21, "highest_plasma_frequency_eV": 6.72, "resistivity_times_mean_free_path_along_best_axis_1e-16_ohm_m2": 9.65, "resistivity_times_mean_free_path_along_worst_axis_1e-16_ohm_m2": 20.9}, "structure": {"cell": {"a": 4.383, "c": 25.537}, "sites": [["Y", "3a", 0, 0, 0], ["Cu", "3b", 0, 0, 0.5], ["Au", "6c", 0, 0, 0.131], ["Au", "6c", 0, 0, 0.3974], ["Zn", "6c", 0, 0, 0.2397]], "relaxed_in": "r²SCAN", "starting_structure": "a calculated one from the Alexandria database"}, "ground_state": {"method": "r²SCAN", "program": "dft", "energy_above_hull_meV_per_atom": 63, "magnetic_order": "none"}, "notes_on_the_results": {"notes": ["The plasma frequency is 6.72 eV in the ab plane and 4.21 along c, with a root mean square of 6.00. On their own k-mesh, these sums have 0.37 states per eV and atom at the Fermi level.", "The resistivity times λ is 9.65 × 10⁻¹⁶ Ω m² in the ab plane and 20.9 along c, with a harmonic mean of 11.8."]}, "run_times": {"this_property": ["r²SCAN single point with band energies (8 atoms, 392 k-points, bands at 66 k-points): 13 s on 4 vCPUs (AMD EPYC).", "r²SCAN single point with band energies, 4 runs (8 atoms, 392 k-points): from 9 s (bands at 169 k-points) to 17 s (bands at 320 k-points) on 16 vCPUs (AMD EPYC), summing to 48 s.", "BoltzTraP2, band interpolation and Boltzmann transport, 3 runs (8 atoms, 5 bands): from 16 s (66 irreducible k-points) to 20 s (169 irreducible k-points) on 4 vCPUs (AMD EPYC), summing to 55 s.", "Together these used 17 vCPU-minutes."]}}